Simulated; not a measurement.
{"formula": "Na3Mg2CoO6", "space_group": "C2/m", "property": "orbital make-up of the electronic states", "method": {"name": "r²SCAN+U (U = 2.3 eV on Co), with Löwdin's projections of the states", "program": "our DFT code", "known_error": "In our tests on eleven compounds of Cr to Ni, VASP's U, which acts on other orbitals than our DFT code's, gave the d states 1 to 9 points more of the valence edge, in one made the lowest empty state another band's, and moved the d states' centre up by up to 0.4 eV and the anion's p down by up to 0.6 in the five where those were compared, while another choice of orbitals often changes a share by 10 to 60% of itself."}, "notes": ["Our DFT code projects the states on free atoms' orbitals, made orthogonal by Löwdin's method, and our own script averages over energy, so counts and shares are approximate.", "A shell's centre is the mean energy of the middle 80% of its filled states, over all its element's atoms, and its marks are the means around their 10% and 90% points. Its count includes its share of the bonds, so a formally empty shell has one too.", "What a shell has below the lowest energy that is counted, as in the 2s bands of N, O and F, is left out, so its count can be short.", "Energies are from the valence-band top, and states are counted down to −12 eV. A shell may have gaps between its marks, so its centre is a mean and needn't be a level. Weight in a distant band can pull a mark far out, and the centre too.", "The U lowers the filled states of the shell that it acts on and raises the empty ones, so these figures depend on its size.", "The shares of the highest filled and the lowest empty state are means over any states that are degenerate with them. Those within 0.3 eV can differ, since a flatter band nearby can outweigh that state.", "The rest of the states lies in shells that aren't named, such as most elements' outer s, or in no orbital, as between the atoms. Most metals' empty p shells aren't projected on, so their neighbours' counts and shares take in part of that weight.", "The remaining notes are on the crystal's structure and ground state.", "In our tests on oxides, the gap in r²SCAN with a U missed measured ones by 0.5 eV on average, and was about as often too wide as too narrow.", "r²SCAN+U can choose the wrong magnetic order, or give one to a crystal that really has none."], "caution": "The crystal's structure or ground state is in some doubt; see the notes after the results.", "values": {"filled_shells": {"Co 3d": {"electrons_per_atom": 6.7, "centre_eV": -4.5, "lower_mark_eV": -6.2, "upper_mark_eV": -1.4}, "O 2p": {"electrons_per_atom": 5.2, "centre_eV": -1.7, "lower_mark_eV": -4.0, "upper_mark_eV": -0.3}}, "shares_within_0.3_eV_of_the_valence_band_top_percent": {"O 2p": 95, "Co 3d": 3, "the rest": 2}, "shares_within_0.3_eV_of_the_conduction_band_bottom_percent": {"Co 3d": 65, "O 2p": 32, "the rest": 3}, "shares_of_the_highest_filled_state_percent": {"O 2p": 99, "the rest": 1}, "shares_of_the_lowest_empty_state_percent": {"Co 3d": 68, "O 2p": 27, "the rest": 4}}, "structure": {"cell": {"a": 5.155, "b": 8.973, "c": 5.571, "beta": 108.13}, "sites": [["Na", "2a", 0, 0, 0], ["Na", "4g", 0, 0.3323, 0], ["Mg", "4h", 0, 0.1674, 0.5], ["Co", "2d", 0, 0.5, 0.5], ["O", "4i", 0.2629, 0, 0.6952], ["O", "8j", 0.2209, 0.3458, 0.7005]], "relaxed_in": "r²SCAN+U (U = 2.3 eV on Co)", "starting_structure": "a calculated one from the Alexandria database"}, "ground_state": {"method": "r²SCAN+U", "program": "our DFT code", "energy_above_hull_meV_per_atom": 37, "magnetic_order": "antiferromagnetic"}, "notes_on_the_results": {"notes": ["The remaining notes are on the crystal's structure and ground state.", "The electrons with a U may settle in several states, and this is the lowest that a search found in this cell."]}, "run_times": {"this_property": ["Our DFT code, r²SCAN+U single point with density of states (24 atoms, 100 k-points, 770-point k-mesh for the density of states, spin-polarised): 2.8 min on 16 vCPUs (Intel Xeon)."]}}